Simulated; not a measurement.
{"formula": "ZrMn6GaGe5", "space_group": "P-6m2", "property": "plasma frequency and Fermi velocity", "method": {"name": "r²SCAN", "program": "The DFT code and BoltzTraP2 26.3.1", "known_error": "In our tests on 28 metals, its plasma frequencies missed the measured ones by 13% in the median and were mostly too high, most of all in the magnets Fe and FeSn, at 1.7 and 2.6 times the measured."}, "notes": ["BoltzTraP2 interpolated the bands from 148 irreducible k-points. The sums over the Fermi surface are at 300 K, without spin–orbit coupling. The plasma frequency is Drude's, unscreened. All electrons are taken to have one mean free path λ, which isn't calculated. Correlations that make electrons heavier are left out.", "These are the figures of the magnetic order that is given, and can change much with that order.", "The remaining notes are on the crystal's structure and ground state.", "r²SCAN can give a metal moments that are too large, or that the real one lacks, and can choose the wrong order."], "values": {"plasma_frequency_eV": 1.99, "rms_fermi_velocity_1e5_m_per_s": 3.01, "resistivity_times_mean_free_path_1e-16_ohm_m2": 38.7, "lowest_plasma_frequency_eV": 1.5, "highest_plasma_frequency_eV": 2.19, "resistivity_times_mean_free_path_along_best_axis_1e-16_ohm_m2": 32.5, "resistivity_times_mean_free_path_along_worst_axis_1e-16_ohm_m2": 63.2}, "structure": {"cell": {"a": 5.114, "c": 8.154}, "sites": [["Zr", "1a", 0, 0, 0], ["Mn", "6n", 0.5002, 0.4998, 0.2515], ["Ga", "1c", "1/3", "2/3", 0], ["Ge", "1d", "1/3", "2/3", 0.5], ["Ge", "1e", "2/3", "1/3", 0], ["Ge", "1f", "2/3", "1/3", 0.5], ["Ge", "2g", 0, 0, 0.3384]], "relaxed_in": "r²SCAN", "starting_structure": "a calculated one, made by putting other elements into a structure from the Materials Project or the Crystallography Open Database and relaxing it with the learned potential PET-OMat"}, "ground_state": {"method": "r²SCAN", "program": "dft", "energy_above_hull_meV_per_atom": 27, "magnetic_order": "antiferromagnetic"}, "notes_on_the_results": {"notes": ["The plasma frequency is 2.19 eV in the ab plane and 1.50 along c, with a root mean square of 1.99. On their own k-mesh, these sums have 0.24 states per eV and atom at the Fermi level.", "The resistivity times λ is 32.5 × 10⁻¹⁶ Ω m² in the ab plane and 63.2 along c, with a harmonic mean of 38.7.", "The remaining notes are on the crystal's structure and ground state.", "Another structure of this formula, one built by analogy with a form of ScMn₆GaGe₅, in space group P-6m2 too but with its atoms arranged differently, lies 15 meV per atom below the crystal."]}, "run_times": {"this_property": ["r²SCAN single point with band energies, 5 runs (26 atoms, 300 k-points, spin-polarised): from 36 s (bands at 24 k-points) to 6.0 min (bands at 320 k-points) on 16 vCPUs, summing to 15 min.", "BoltzTraP2, band interpolation and Boltzmann transport, 3 runs (26 atoms): from 5 s (20 bands, 24 irreducible k-points) to 5 s (20 bands, 148 irreducible k-points) on 4 vCPUs (AMD EPYC), summing to 15 s.", "Together these used 4.1 vCPU-hours."]}}